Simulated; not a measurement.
{"formula": "Na3Ca(CO3)(PO4)", "space_group": "P2_1/m", "property": "relaxed structure and formation energy", "method": {"name": "r²SCAN", "program": "dft", "known_error": "On oxides and halides in our tests, it missed measured formation enthalpies by 0.07 eV per atom and volumes by 1% on average. Its competing phases and elements may have used any of our builds. Put on one zero, their energies agreed within 0.13 meV per atom in nine of ten, but about one magnetic run in fifty ended in another state."}, "notes": ["The hull is built from a list of measured and predicted phases of these elements, in the same method. Most of those were relaxed by a learned potential and then loosely by DFT, which in a few left the potential's cell as it was.", "A label such as Na1 counts that element's sites, in the structure's order.", "The relaxed crystal is itself among the listed phases, one from the Materials Project.", "The gap in r²SCAN is typically 20 to 30% too narrow, by our tests."], "caution": "Some of these results are doubtful; see the notes after them.", "structure": {"cell": {"a": 5.075, "b": 6.999, "c": 9.154, "beta": 90.54}, "sites": [["Na", "2e", 0.2394, 0.25, 0.4165], ["Na", "4f", 0.2405, 0.5018, 0.7503], ["Ca", "2e", 0.7665, 0.25, 0.8681], ["C", "2e", 0.7413, 0.25, 0.5611], ["P", "2e", 0.311, 0.25, 0.0965], ["O", "2e", 0.2234, 0.25, 0.9335], ["O", "2e", 0.5282, 0.25, 0.637], ["O", "2e", 0.6155, 0.25, 0.0994], ["O", "2e", 0.7286, 0.25, 0.4209], ["O", "2e", 0.9678, 0.25, 0.6266], ["O", "4f", 0.2113, 0.0724, 0.1789]], "relaxed_in": "r²SCAN", "before_relaxation": {"source": "a calculated one from the Materials Project", "space_group": "P2_1/m", "cell": {"a": 5.279, "b": 7.089, "c": 9.191, "beta": 90.2}, "sites": [["Na", "2e", 0.2401, 0.25, 0.4164], ["Na", "4f", 0.2482, 0.5067, 0.7586], ["Ca", "2e", 0.7722, 0.25, 0.8612], ["C", "2e", 0.7353, 0.25, 0.5566], ["P", "2e", 0.3001, 0.25, 0.0932], ["O", "2e", 0.1981, 0.25, 0.9335], ["O", "2e", 0.5321, 0.25, 0.6378], ["O", "2e", 0.595, 0.25, 0.0865], ["O", "2e", 0.7144, 0.25, 0.4163], ["O", "2e", 0.9587, 0.25, 0.6184], ["O", "4f", 0.2106, 0.0733, 0.1799]]}}, "values": {"formation_energy_eV_per_atom": -2.415, "energy_above_hull_meV_per_atom": 0, "cohesive_energy_eV_per_atom": 5.2, "band_gap_eV": 5.01, "gap_is_direct": false, "least_direct_gap_eV": 5.02, "density_g_per_cm3": 2.7, "volume_Å3_per_atom": 12.51, "magnetic_order": "none", "dimensions_of_bonding": 3, "is_polar": false, "nearest_neighbours_Å": {"C–O": 1.29, "P–O": 1.54, "Ca–O": 2.26, "Na–O": 2.33}, "neighbours": {"Na1": "6 O at 2.38 to 2.59 Å", "Na2": "7 O (6 at 2.33 to 2.52 and 1 at 2.89 Å) [distorted NaO₇ pentagonal bipyramid]", "Ca": "7 O (6 at 2.26 to 2.44 and 1 at 2.83 Å) [distorted CaO₇ pentagonal bipyramid]", "C": "3 O at 1.29 Å", "P": "4 O (3 at 1.54 and 1 at 1.55 Å)", "O1": "1 P at 1.55 Å, 2 Ca at 2.39 and 2.83 Å and 2 Na at 2.43 Å", "O2 and O5": "1 C at 1.29 Å, 1 Ca at 2.43 to 2.44 Å and 3 Na at 2.38 to 2.52 Å", "O3": "1 P at 1.54 Å, 1 Ca at 2.26 Å and 2 Na at 2.33 Å", "O4": "1 C at 1.29 Å and 4 Na (2 at 2.35, 1 at 2.48 and 1 at 2.59 Å)", "O6": "1 P at 1.54 Å, 1 Ca at 2.30 Å and 3 Na (1 at 2.44, 1 at 2.51 and 1 at 2.89 Å)"}, "shortest_distances_of_other_pairs_Å": {"Ca–C": 2.81, "Na–C": 2.86, "Na–P": 2.95, "Ca–P": 3.13, "Na–Ca": 3.18, "Na–Na": 3.35}, "lowest_mixture_of_other_formulas": [{"formula": "NaCaPO4", "space_group": "Pna2_1", "share_of_atoms": 0.538, "formation_energy_eV_per_atom": -2.873, "structure_is_from": "the Materials Project"}, {"formula": "Na2CO3", "space_group": "C2/m", "share_of_atoms": 0.462, "formation_energy_eV_per_atom": -1.875, "structure_is_from": "the Materials Project"}], "energy_above_that_mixture_meV_per_atom": -2}, "notes_on_the_results": {"notes": ["DFT reaches this structure both by itself and after a learned potential has taken the relaxation's first steps. No distortion of lower symmetry was looked for, except any that an order of spins or orbitals brings, so the crystal may be unstable against one.", "Through its 6 O, Na1 shares edges with 6 Na, 2 C and 1 P, and corners with 2 Na (Na–O–Na 178°) and 4 Ca. Through its 7 O, Na2 shares faces with 1 Na and 2 Ca, edges with 4 Na and 1 P, and corners with 2 Na, 1 Ca, 3 C and 2 P. Through its 7 O, Ca shares faces with 4 Na, edges with 1 C and 1 P, and corners with 6 Na, 2 Ca and 3 P. Through its 3 O, C shares edges with 2 Na and 1 Ca, and corners with 6 Na. Through its 4 O, P shares edges with 3 Na and 1 Ca, and corners with 4 Na and 3 Ca.", "The formation energy is relative to bcc Na, fcc Ca, graphite, black P (measured enthalpies usually start from red P or else from white P, which lies higher) and O₂ molecules.", "Learned potentials relaxed some other structures of this formula and put them higher, and DFT didn't calculate them, so one may still be lower. The nearest is in space group P2_1, and is estimated to lie about 5 meV per atom higher.", "No moments survive from a start with parallel spins.", "The band gap is indirect, from the zone-boundary point k = (0, 0, 0.5) to Γ. The least direct gap lies at Γ. Here k is in the reciprocal axes of the conventional cell."]}, "run_times": {"relaxation_and_ground_state": ["The learned potential PET-MAD, first guess at the structure, which DFT may not use (26 atoms): 19 s on 4 vCPUs (AMD EPYC).", "r²SCAN single point, 3 runs (26 atoms): from 12 s to 14 s (both of those: 36 k-points, spin-polarised) on 16 vCPUs (Intel Xeon), summing to 39 s.", "r²SCAN relaxation, 2 runs (26 atoms): 11 s (24 k-points, 6 steps) and 18 s (36 k-points, 5 steps) on 16 vCPUs (Intel Xeon).", "r²SCAN single point with band energies (26 atoms, 36 k-points, bands at 75 k-points): 23 s on 16 vCPUs (Intel Xeon).", "r²SCAN single point with band energies (26 atoms, 36 k-points, bands at 10 k-points): 15 s on 4 vCPUs (Intel Xeon).", "Together these used 27 vCPU-minutes."]}}